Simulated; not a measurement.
{"what": "the S 2p, Si 2p and N 1s XPS lines at a defect", "defect": "one of the stack's own Si–Si bonds", "passivant": "S", "place": "1.2 Å into the Si from interface 1, Si(001) under nitrided SiO₂", "stack": "nitrided SiO₂ on Si(001)", "series": ["XPS lines: the passivants of one bond (at Si128–Si129, one of the stack's own Si–Si bonds) in a stack of nitrided SiO₂ on Si(001), by the passivant"], "model": "The clean cell has 262 atoms and is 12.2 × 12.2 Å in the plane. It repeats 18 Å of Si and 12 Å of amorphous SiO₂, with no vacuum. In the plane the Si has r²SCAN's lattice constant (a = 5.444 Å). The film is one small, fully bonded network of about 2.3 g/cm³, which stands in for the glass. It has six N atoms near interface 1 and three near interface 2, but its band edges and permittivity are taken as the pure oxide's. The channel's atoms with one, two and three bonds to O or N number 4, 4 and 2 at interface 1, and 4, 6 and 1 at interface 2. The cell is one of 48 networks that were annealed by switching bonds under a model of springs, with five H atoms on chosen sorts of site. The learned potential PET-MAD relaxed the lowest, and r²SCAN chose among eight for a low energy, a clean gap, a small field in the channel and a usual density. The cell was aged until 47 anneals and pushes with PET-MAD proposed nothing that r²SCAN put 0.01 eV lower. r²SCAN then relaxed its atoms and its period. A real interface has many local structures, and this is only one.", "method": "XPS binding energies by ΔSCF in VASP 6.6.1, with plane waves to 420 eV and PAW potentials, in the screened hybrid HSE06, the meta-GGA r²SCAN and the GGA PBEsol, each self-consistent. A binding energy is the total energy with one core electron taken from one atom, less the ground state's, with the atoms held. The valence electrons relax about the hole. The hole is spherical and has no spin, and the other core electrons are frozen, so there are no multiplets, spin–orbit splittings, satellites or widths. The structures were relaxed beforehand in our DFT code's HSE06. The runs have the one k-point (¼, ¼, ¼). The electron leaves the cell, and the hole's periodic images are removed by this study's own solution of Komsa and Pasquarello's model, with the layers' calculated optical permittivities. That leaves a lone hole at its nearest interface, with the thick layer on each side going on for ever, and with any layer of under 8.5 Å between them as it is. No layer has free carriers. The defect has the lowest form that a search found near its site, from starts that were built by rule or proposed by learned potentials. It's named as it was built, and its bonds show what it became. Only a few of the added and near atoms have a hole. Most near ones were picked for a bond to an added atom or for the largest change of their potential in our DFT code, so they aren't typical. Each charge has the spin that a search for lower electronic states found in our DFT code, and keeps it with the hole. Of the charges that stayed at the defect, those given are up to three that HSE06 has lowest as the Fermi level crosses the gap of Si, with the one at its top, and the neutral one of a bare O vacancy. None under −4 was tried, and those over +4 only for some impurities and added protons. The defect's own images are removed by that model too, with static permittivities, and its cell is lined up with the clean stack at the far atoms. The PAW files are H, N, O, S_GW and Si_GW. VASP's warning from BRMIX comes once, as a charged cell's run starts from neutral atoms' densities, and is harmless there. Where mixing didn't settle, a run went on by direct minimisation, and any error from FEXCP is that first try's.", "known_errors": "Against measurements, this study's HSE06 values (r²SCAN's at metals) were off on average by 0.32 eV (28.4%) in 55 shifts of atoms at interfaces or defects (with the right sign in 50 of the 51 of 0.3 eV or more), 0.33 eV (12.1%) in 16 shifts between layers (with the right sign in 16 of the 16 of 0.3 eV or more) and 0.42 eV (42% of a typical shift of 1 eV) in 38 lines counted from another element's or from a metal's Fermi level. Our marks are 25% with nine right signs in ten for each of the first two groups, and 0.5 eV for the third. By those, the first misses. Without GeO₂'s values, whose miss led us to change Ge's PAW file, the first group was 0.29 eV (26.6%) off, and the first misses. 49 more measured values have no calculated one. A measured peak's assignment to a bonding is itself often inferred, and some were measured on another shell, as Ga's and Ge's 3d. Of the shifts in the first two groups, Si's 36 were 0.20 eV (10.8%) off. As a test of the frozen core, HSE06's shifts between gas molecules were set against all-electron ΔSCF in PySCF: S 2p was, on average over 2 shifts, 0.52 eV (7%) too large; Si 2p was, on average over 5 shifts, 0.26 eV (12%) too large; N 1s was, on average over 5 shifts, 0.07 eV (2%) off. In r²SCAN, a cell of twice the area moved six shifts in three clean stacks by up to 0.04 eV (4% of a shift of 1 eV), and a 4 × 4 mesh of k-points by up to 0.01. A shift between two layers includes this model's interface dipole. Its error can only be judged from the band offsets, which have the functional's own error too. Over this study's defects the size checks average 0.02, 0.03 and 0.07 eV at charges 0, ±1 and ±2 (about 9, 3 and 6% of the initial-state changes), though far-reaching forms have none. At ±3 and ±4, where few have one, the correction for the defect's images averages 0.4 eV (25%). No higher charge has one, so those are the least sure. ", "conventions": "A shift is positive where the binding energy is higher, and counts from a layer's mean line in the clean stack: Si 2p from that of the Si. A mean line is that of the layer's regular inner atoms, with their mean initial state and the mean screening of up to three of them. A shift's initial-state part is that of the core's Kohn–Sham level in the ground state, and its final-state part is the rest, which comes from how the hole is screened. Each binding energy is calculated as a difference from the same line in a gas, and put on an absolute scale by the measured S 2p₃/₂ at 170.2 eV in H₂S (as given in Jolly, Lawrence Berkeley Laboratory report LBL-2565, 1974), Si 2p at 107.3 eV in SiH₄ (as given in Ozaki, arXiv:1607.05544, 2016) and N 1s at 405.56 eV in NH₃ (as given in Huang, J. Chem. Theory Comput., 20, 7990, 2024). A shift uses no measured value. The valence edge of Si is its bulk's, at the layer's middle in the clean stack, in each functional's own bands, and a crystal's includes spin–orbit coupling. Its distance from this cell's last filled level is our DFT code's, with r²SCAN's for PBEsol. A measurement from the Fermi level is higher by that level's height over the edge. An IAO charge is an atom's charge in our DFT code's intrinsic atomic orbitals, in HSE06, without the hole. Atoms keep their numbers in the clean stack. A depth counts from the plane that divides two layers, which an interface's own atoms can lie on either side of. Both interfaces are Si(001) under nitrided SiO₂. Added atoms follow the last. A change is an atom's binding energy with the defect, less its own in the clean stack. Places in Å count from the defect's centre, with z across the layers.", "mean_lines_of_the_clean_stack": [{"line": "Si 2p", "layer": "Si", "inner_atoms": 90, "of_which_a_hole_counts_in_the_mean": 1, "shift_eV": "the zero", "Si 2p binding energy from the valence edge of Si, eV": {"HSE06": 99.14, "r²SCAN": 99.28, "PBEsol": 99.6}, "standard_deviation_of_their_initial_state_shifts_in_PBEsol_eV": 0.07, "slope_of_the_layer's_initial_state_shifts_along_z_in_PBEsol_eV_per_nm": 0.01, "part of the line that is screening by the other layers, in the continuum model, eV": 0.02}, {"line": "Si 2p", "layer": "amorphous SiO₂", "inner_atoms": 15, "of_which_a_hole_counts_in_the_mean": 3, "shift_eV": {"HSE06": 4.03, "r²SCAN": 4.15, "PBEsol": 3.76}, "Si 2p binding energy from the valence edge of Si, eV": {"HSE06": 103.17, "r²SCAN": 103.43, "PBEsol": 103.36}, "standard_deviation_of_their_initial_state_shifts_in_PBEsol_eV": 0.15, "slope_of_the_layer's_initial_state_shifts_along_z_in_PBEsol_eV_per_nm": -0.05, "part of the line that is screening by the other layers, in the continuum model, eV": -0.24}], "the_same_atoms_in_the_clean_stack": [{"atom": "Si128", "place": "1.2 Å into the Si from interface 1", "bonds_angstrom": {"N142": 1.764, "Si117": 2.351, "Si112": 2.376, "Si129": 2.515}, "iao_charge": 0.41, "Si 2p shift, eV": {"HSE06": 0.82, "r²SCAN": 0.82, "PBEsol": 0.72}, "parts_of_PBEsol's_shift_eV": {"initial_state": 0.52, "final_state": 0.2}}, {"atom": "Si129", "place": "1.3 Å into the Si from interface 1", "bonds_angstrom": {"O240": 1.677, "Si118": 2.355, "Si119": 2.355, "Si128": 2.515}, "iao_charge": 0.53, "Si 2p shift, eV": {"HSE06": 1.1, "r²SCAN": 1.1, "PBEsol": 0.98}, "parts_of_PBEsol's_shift_eV": {"initial_state": 0.73, "final_state": 0.25}}, {"atom": "N142", "place": "0.3 Å into the amorphous SiO₂ from interface 1", "bonds_angstrom": {"Si157": 1.744, "Si160": 1.745, "Si128": 1.764}, "bond_angles_degrees": [114, 114, 130], "iao_charge": -1.1, "N 1s binding energy from the valence edge of Si, eV": {"HSE06": 397.14, "r²SCAN": 397.36, "PBEsol": 397.64}}], "with_the_defect": [{"charge": "0", "net_spin_moment_mu_B": 0, "Fermi levels at which our DFT code's HSE06 has it lowest of the charges that stayed at the defect, in eV over the valence edge of Si where that layer comes nearest, in a gap of 1.13 eV": [0.0, 1.13], "place": "0.9 Å into the Si from interface 1", "new_bonds_angstrom": {"Si128–S263": 2.16, "Si129–S263": 2.12}, "broken_bonds_angstrom": {"Si128–Si129": 3.51}, "atoms_with_a_hole": [{"atom": "S263", "which": "added", "place": "0.4 Å into the Si from interface 1", "bonds_angstrom": {"Si129": 2.12, "Si128": 2.158}, "bond_angles_degrees": [110], "iao_charge": -0.4, "S 2p₃/₂ binding energy from the valence edge of Si, eV": {"HSE06": 161.12, "r²SCAN": 161.36, "PBEsol": 161.61}}, {"atom": "Si128", "which": "bonded to the added S", "place": "1.2 Å into the Si from interface 1", "bonds_angstrom": {"N142": 1.75, "S263": 2.158, "Si117": 2.344, "Si112": 2.359}, "iao_charge": 0.61, "Si 2p shift, eV": {"HSE06": 1.2, "r²SCAN": 1.2, "PBEsol": 1.05}, "parts_of_PBEsol's_shift_eV": {"initial_state": 0.74, "final_state": 0.31}, "change_eV": {"HSE06": 0.38, "r²SCAN": 0.39, "PBEsol": 0.33}, "parts_of_PBEsol's_change_eV": {"initial_state": 0.23, "final_state": 0.1}}, {"atom": "Si129", "which": "bonded to the added S", "place": "1.2 Å into the Si from interface 1", "bonds_angstrom": {"O240": 1.664, "S263": 2.12, "Si119": 2.341, "Si118": 2.353}, "iao_charge": 0.72, "Si 2p shift, eV": {"HSE06": 1.49, "r²SCAN": 1.5, "PBEsol": 1.3}, "parts_of_PBEsol's_shift_eV": {"initial_state": 0.93, "final_state": 0.37}, "change_eV": {"HSE06": 0.39, "r²SCAN": 0.4, "PBEsol": 0.33}, "parts_of_PBEsol's_change_eV": {"initial_state": 0.2, "final_state": 0.13}}, {"atom": "N142", "which": "2.8 Å from the defect's centre", "place": "0.3 Å into the amorphous SiO₂ from interface 1", "bonds_angstrom": {"Si160": 1.727, "Si128": 1.75, "Si157": 1.766}, "bond_angles_degrees": [116, 117, 120], "iao_charge": -1.12, "N 1s binding energy from the valence edge of Si, eV": {"HSE06": 397.03, "r²SCAN": 397.24, "PBEsol": 397.53}, "change_eV": {"HSE06": -0.11, "r²SCAN": -0.12, "PBEsol": -0.11}, "parts_of_PBEsol's_change_eV": {"initial_state": -0.11, "final_state": 0.0}}], "near_atoms_angstrom": {"S263": [0.6, 0.2, 0.52], "Si129": [-0.82, 1.57, -0.26], "Si128": [0.22, -1.78, -0.25], "N142": [-0.16, -2.52, 1.29], "O240": [-1.43, 2.18, 1.16], "O228": [-1.85, -0.27, 2.19], "Si119": [0.98, 2.37, -1.54], "Si112": [2.18, -1.43, -1.51], "Si157": [-1.6, -1.91, 2.09], "Si118": [-2.66, 1.0, -1.61], "Si110": [1.54, 0.46, -2.86], "Si117": [-1.55, -2.4, -1.65], "Si174": [-1.78, 1.34, 2.52], "O252": [3.58, 1.05, 0.19], "Si121": [3.01, 2.51, -0.31], "Si160": [1.12, -3.1, 2.29], "Si123": [3.98, -0.48, -0.27], "O210": [1.23, -1.91, 3.4], "H132": [0.81, -4.12, -0.11], "N138": [-2.92, -2.76, 1.38], "O195": [2.52, -3.16, 1.46]}, "PBEsol's initial-state changes of the near atoms' lines, with no hole, eV": {"Si129 2p": 0.2, "Si128 2p": 0.23, "N142 1s": -0.11, "O240 1s": 0.05, "O228 1s": 0.1, "Si119 2p": 0.04, "Si112 2p": -0.01, "Si157 2p": 0.19, "Si118 2p": 0.12, "Si110 2p": 0.16, "Si117 2p": 0.11, "Si174 2p": 0.15, "O252 1s": -0.07, "Si121 2p": -0.02, "Si160 2p": -0.16, "Si123 2p": 0.0, "O210 1s": 0.05, "N138 1s": 0.0, "O195 1s": 0.01}}], "agreement_of_the_functionals_on_the_changes": {"margin": 0.1, "all methods": {"on_each_atom's_sign": {"agree": 3, "disagree": 0}, "on_each_pair's_order": {"agree": 2, "disagree": 0, "too_close_to_tell": 1}}, "r²SCAN against HSE06": {"on_each_atom's_sign": {"agree": 3, "disagree": 0}, "on_each_pair's_order": {"agree": 2, "disagree": 0, "too_close_to_tell": 1}, "mean_difference": 0.00333, "mean_absolute_difference_as_percent_of_the_mean_size": 3.4, "mean_absolute_difference_in_changes_between_atoms_as_percent_of_their_mean_size": 4.0}, "PBEsol against HSE06": {"on_each_atom's_sign": {"agree": 3, "disagree": 0}, "on_each_pair's_order": {"agree": 2, "disagree": 0, "too_close_to_tell": 1}, "mean_difference": -0.0367, "mean_absolute_difference_as_percent_of_the_mean_size": 12.5, "mean_absolute_difference_in_changes_between_atoms_as_percent_of_their_mean_size": 12.0}}, "median minutes for one hole on 32 CPUs, with each functional starting from the last one's orbitals": {"PBEsol": 4.2, "r²SCAN": 5.6, "HSE06": 22.9}, "run_times": ["single points of the ground state in VASP, in PBEsol, then r²SCAN, then HSE06, 2 runs (262 to 263 atoms): 1,724 to 2,719 s each on 32 vCPUs (AMD EPYC).", "single points with a core hole in VASP, in PBEsol, then r²SCAN, then HSE06, 11 runs (262 to 263 atoms): 1,313 to 2,740 s each on 32 vCPUs (AMD EPYC, Intel Xeon)."]}